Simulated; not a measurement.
{"formula": "NaGeSbO5", "space_group": "Pna2_1", "property": "band gap", "method": {"name": "HSE06, without phonons or spin–orbit coupling, but for the values that name the coupling", "program": "dft", "known_error": "In our tests on crystals other than halides to which it gave 4 to 6 eV, HSE06 missed 14 measured band gaps by 0.4 eV on average, nearly always too narrow, and 28 edges of absorption by as much, either way."}, "notes": ["The change that spin–orbit coupling makes to the gap is from HSE06 made self-consistent with it.", "The remaining notes are on the crystal's structure and ground state.", "A real form can lie above another if it is made at high pressure or temperature. DFT can also misrank two forms, as r²SCAN puts rutile above anatase, and hcp Co above bcc."], "caution": "The crystal's structure or ground state is in some doubt; see the notes after the results.", "values": {"band_gap_eV": 4.46, "gap_type": "direct", "valence_top_at": "Γ", "conduction_bottom_at": "Γ", "least_direct_gap_eV": 4.46, "band_gap_with_spin_orbit_eV": 4.46, "least_direct_gap_with_spin_orbit_eV": 4.46}, "structure": {"cell": {"a": 13.027, "b": 6.419, "c": 10.76}, "sites": [["Na", "4a", 0.0992, 0.2259, 0], ["Na", "4a", 0.1605, 0.8006, 0.323], ["Ge", "4a", 0.0189, 0.3141, 0.3329], ["Ge", "4a", 0.188, 0.0403, 0.5994], ["Sb", "4a", 0.1147, 0.534, 0.5881], ["Sb", "4a", 0.2259, 0.7793, 0.8621], ["O", "4a", 0.0141, 0.4054, 0.179], ["O", "4a", 0.0287, 0.5306, 0.4321], ["O", "4a", 0.0797, 0.8619, 0.8715], ["O", "4a", 0.0968, 0.2366, 0.6162], ["O", "4a", 0.1168, 0.8313, 0.544], ["O", "4a", 0.1316, 0.1682, 0.345], ["O", "4a", 0.1952, 0.5577, 0.741], ["O", "4a", 0.2095, 0.5691, 0.9945], ["O", "4a", 0.242, 0.4969, 0.4875], ["O", "4a", 0.247, 0.5018, 0.2399]], "relaxed_in": "r²SCAN", "starting_structure": "a measured one from the Crystallography Open Database"}, "ground_state": {"method": "r²SCAN", "program": "dft", "energy_above_hull_meV_per_atom": 37, "band_gap_eV": 3.34, "band_gap_with_spin_orbit_eV": 3.34, "magnetic_order": "none"}, "notes_on_the_results": {"notes": ["The remaining notes are on the crystal's structure and ground state.", "The crystal lies 37 meV per atom above another structure of this formula, a measured one (COD 1534480) in space group C2/c."]}, "run_times": {"this_property": ["HSE06 single point with band energies (64 atoms, 8 k-points, bands at 4 k-points): 1.8 min on 32 vCPUs (Intel Xeon).", "HSE06 single point (64 atoms, 4 k-points): 58 s on 16 vCPUs (Intel Xeon).", "HSE06+SOC single point (64 atoms, 4 k-points): 6.4 min on 32 vCPUs (Intel Xeon).", "Together these used 4.6 vCPU-hours."]}}